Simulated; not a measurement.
{"material": "amorphous La₀.₈Ti₀.₂O₁.₆ on 4H-SiC", "family": "amorphous insulators on GaN and silicon carbide", "design": {"channel": "4H-SiC", "host": "La", "guest": "Ti", "share": 0.2, "nitrogen": 0}, "what": "one periodic stack of partly crystallised La₀.₈Ti₀.₂O₁.₆ and 4H-SiC(0001), with two interfaces", "formula": "La28Ti7C120H24O68Si120", "method": "Quenched from the melt with the learned potential PET-MAD, and partly relaxed in r²SCAN with the channel's inner planes held. The barriers use this stack's line-up, HSE06 edges for the channel, and dielectric-dependent PBE0 edges for the vibrating glass. The channel is two mirrored halves, whose backs are capped with hydrogen and face each other across a gap.", "check_against_measurements": {"summary": "Barriers for holes were compared with 18 photoemission values from three groups, mostly of simple oxides on GaN. A change of insulator within one group's values was 0.63 eV off, against 1.03 eV for predicting no change, but among the metal oxides alone it was hardly better than predicting no change. Barriers for electrons failed the same check (1.6 eV off, no better than no change), and oxynitrides, the interface's own dipole and the other properties are unchecked.", "properties": {"barrier for holes": {"bar": "missed, with an error in a change of 0.63 eV, where 0.5 was allowed and predicting no change gives 1.03", "least_change_taken_as_resolved": "0.65 eV"}}, "failed": {"barrier for electrons": "an error in a change of 1.63 eV, against a bar of 0.50 and 1.60 for predicting no change"}}, "known_limit": "Against 12 measured cases on GaN and SiC, ten of this method's conduction edges were within about 0.8 eV, as often high as low. MgO's was about 3 eV too low, and that of an oxide of Al and Ti 1.5 eV too high. So a change in the barrier for electrons between insulators was no better than predicting none.", "caveats": ["By our own rule, a cell is partly crystallised if its cations' strongest Bragg peak is over half a perfect crystal's. Glassy ones have 0.15 to 0.4 of it, and some lie between.", "The hybrid's gaps of these glasses can miss those of real films by about 2 eV either way. Silica's is 9.9 eV against a measured 8.9 (Afanas'ev and Stesmans, 2000), and MgO's barriers on GaN are 2.3 eV for holes and 0.1 for electrons, against a measured 1.2 and 2.8 (Supardan and colleagues, 2019)."], "quench_ps": 14.1, "partly_crystallised": true, "strongest_bragg_peak_of_the_cations": 0.581, "barriers_ev": {"electrons": 0.015, "holes": 2.302}, "r2scan_gap_at_one_k_point_ev": 0.86, "largest_force_left_ev_angstrom": 0.346, "structure_from_learned_potential": {"lattice_angstrom": [[9.228, 5.328, 0.0], [-9.228, 5.328, 0.0], [0.0, 0.0, 45.934]], "sites_fractional": [["Si", 0.005, 0.51, 0.5967], ["Si", 0.1642, 0.8362, 0.5951], ["Si", 0.9997, 0.0013, 0.5962], ["Si", 0.1604, 0.3321, 0.5979], ["Si", 0.3362, 0.6631, 0.5972], ["Si", 0.3327, 0.1711, 0.5977], ["Si", 0.503, 0.4996, 0.597], ["Si", 0.6672, 0.8293, 0.5964], ["Si", 0.4982, 0.9973, 0.5978], ["Si", 0.6707, 0.3333, 0.5976], ["Si", 0.8331, 0.6668, 0.5962], ["Si", 0.8287, 0.1621, 0.5966], ["C", 0.1725, 0.6716, 0.5828], ["C", 0.3337, 0.0028, 0.5838], ["C", 0.165, 0.1681, 0.5835], ["C", 0.3328, 0.4957, 0.5838], ["C", 0.5009, 0.8322, 0.5836], ["C", 0.5028, 0.3339, 0.5836], ["C", 0.6668, 0.6645, 0.5825], ["C", 0.8325, 0.9984, 0.5829], ["C", 0.664, 0.1639, 0.5833], ["C", 0.8346, 0.5019, 0.5832], ["C", 0.9973, 0.8336, 0.5822], ["C", 0.9962, 0.3348, 0.5839], ["Si", 0.168, 0.6675, 0.5418], ["Si", 0.3339, 0.0008, 0.5422], ["Si", 0.1665, 0.1672, 0.5421], ["Si", 0.3331, 0.4989, 0.5422], ["Si", 0.5, 0.8333, 0.5422], ["Si", 0.5005, 0.3334, 0.5423], ["Si", 0.6665, 0.666, 0.5416], ["Si", 0.8331, 0.9998, 0.5418], ["Si", 0.6659, 0.1661, 0.5421], ["Si", 0.8333, 0.5001, 0.542], ["Si", 0.9992, 0.8333, 0.5414], ["Si", 0.9992, 0.3336, 0.5423], ["C", 0.1667, 0.5, 0.5282], ["C", 0.3333, 0.8333, 0.5282], ["C", 0.1667, 1.0, 0.5282], ["C", 0.3333, 0.3333, 0.5282], ["C", 0.5, 0.6667, 0.5282], ["C", 0.5, 0.1667, 0.5282], ["C", 0.6667, 0.5, 0.5282], ["C", 0.8333, 0.8333, 0.5282], ["C", 0.6667, 1.0, 0.5282], ["C", 0.8333, 0.3333, 0.5282], ["C", 0.0, 0.6667, 0.5282], ["C", 0.0, 0.1667, 0.5282], ["Si", 0.1667, 0.5, 0.487], ["Si", 0.3333, 0.8333, 0.487], ["Si", 0.1667, 1.0, 0.487], ["Si", 0.3333, 0.3333, 0.487], ["Si", 0.5, 0.6667, 0.487], ["Si", 0.5, 0.1667, 0.487], ["Si", 0.6667, 0.5, 0.487], ["Si", 0.8333, 0.8333, 0.487], ["Si", 0.6667, 1.0, 0.487], ["Si", 0.8333, 0.3333, 0.487], ["Si", 0.0, 0.6667, 0.487], ["Si", 0.0, 0.1667, 0.487], ["C", 0.1667, 0.6667, 0.4732], ["C", 0.3333, 0.0, 0.4732], ["C", 0.1667, 0.1667, 0.4732], ["C", 0.3333, 0.5, 0.4732], ["C", 0.5, 0.8333, 0.4732], ["C", 0.5, 0.3333, 0.4732], ["C", 0.6667, 0.6667, 0.4732], ["C", 0.8333, 0.0, 0.4732], ["C", 0.6667, 0.1667, 0.4732], ["C", 0.8333, 0.5, 0.4732], ["C", 0.0, 0.8333, 0.4732], ["C", 0.0, 0.3333, 0.4732], ["Si", 0.1667, 0.6667, 0.4321], ["Si", 0.3333, 0.0, 0.4321], ["Si", 0.1667, 0.1667, 0.4321], ["Si", 0.3333, 0.5, 0.4321], ["Si", 0.5, 0.8333, 0.4321], ["Si", 0.5, 0.3333, 0.4321], ["Si", 0.6667, 0.6667, 0.4321], ["Si", 0.8333, 0.0, 0.4321], ["Si", 0.6667, 0.1667, 0.4321], ["Si", 0.8333, 0.5, 0.4321], ["Si", 0.0, 0.8333, 0.4321], ["Si", 0.0, 0.3333, 0.4321], ["C", 1.0, 0.5, 0.4186], ["C", 0.1667, 0.8333, 0.4186], ["C", 0.0, 0.0, 0.4186], ["C", 0.1667, 0.3333, 0.4186], ["C", 0.3333, 0.6667, 0.4186], ["C", 0.3333, 0.1667, 0.4186], ["C", 0.5, 0.5, 0.4186], ["C", 0.6667, 0.8333, 0.4186], ["C", 0.5, 1.0, 0.4186], ["C", 0.6667, 0.3333, 0.4186], ["C", 0.8333, 0.6667, 0.4186], ["C", 0.8333, 0.1667, 0.4186], ["Si", 1.0, 0.5, 0.3773], ["Si", 0.1667, 0.8333, 0.3773], ["Si", 0.0, 0.0, 0.3773], ["Si", 0.1667, 0.3333, 0.3773], ["Si", 0.3333, 0.6667, 0.3773], ["Si", 0.3333, 0.1667, 0.3773], ["Si", 0.5, 0.5, 0.3773], ["Si", 0.6667, 0.8333, 0.3773], ["Si", 0.5, 1.0, 0.3773], ["Si", 0.6667, 0.3333, 0.3773], ["Si", 0.8333, 0.6667, 0.3773], ["Si", 0.8333, 0.1667, 0.3773], ["C", 0.1667, 0.6667, 0.3636], ["C", 0.3333, 0.0, 0.3636], ["C", 0.1667, 0.1667, 0.3636], ["C", 0.3333, 0.5, 0.3636], ["C", 0.5, 0.8333, 0.3636], ["C", 0.5, 0.3333, 0.3636], ["C", 0.6667, 0.6667, 0.3636], ["C", 0.8333, 0.0, 0.3636], ["C", 0.6667, 0.1667, 0.3636], ["C", 0.8333, 0.5, 0.3636], ["C", 0.0, 0.8333, 0.3636], ["C", 0.0, 0.3333, 0.3636], ["H", 0.1667, 0.6667, 0.3403], ["H", 0.3333, 0.0, 0.3403], ["H", 0.1667, 0.1667, 0.3403], ["H", 0.3333, 0.5, 0.3403], ["H", 0.5, 0.8333, 0.3403], ["H", 0.5, 0.3333, 0.3403], ["H", 0.6667, 0.6667, 0.3403], ["H", 0.8333, 0.0, 0.3403], ["H", 0.6667, 0.1667, 0.3403], ["H", 0.8333, 0.5, 0.3403], ["H", 0.0, 0.8333, 0.3403], ["H", 0.0, 0.3333, 0.3403], ["Si", 0.0013, 0.5039, 0.0006], ["Si", 0.1603, 0.8291, 0.0002], ["Si", 0.9933, 0.9946, 0.9997], ["Si", 0.1675, 0.3363, 0.9979], ["Si", 0.3308, 0.6719, 0.0005], ["Si", 0.3323, 0.1623, 0.9978], ["Si", 0.5035, 0.4949, 0.999], ["Si", 0.6622, 0.8292, 0.9994], ["Si", 0.5025, 0.9999, 0.9993], ["Si", 0.6708, 0.3327, 0.0002], ["Si", 0.832, 0.665, 0.0053], ["Si", 0.8348, 0.1674, 0.9982], ["C", 0.1649, 0.6675, 0.015], ["C", 0.3317, 0.997, 0.0127], ["C", 0.165, 0.1656, 0.0117], ["C", 0.3359, 0.5016, 0.0121], ["C", 0.4999, 0.8337, 0.0141], ["C", 0.4993, 0.3284, 0.0131], ["C", 0.6635, 0.664, 0.0143], ["C", 0.8298, 0.9983, 0.0131], ["C", 0.6686, 0.1659, 0.0135], ["C", 0.8335, 0.4988, 0.0152], ["C", 0.9988, 0.8339, 0.0152], ["C", 0.001, 0.3343, 0.0129], ["Si", 0.1666, 0.667, 0.0552], ["Si", 0.3333, 0.9997, 0.0541], ["Si", 0.1665, 0.1668, 0.0538], ["Si", 0.3337, 0.5001, 0.0539], ["Si", 0.5002, 0.8338, 0.0548], ["Si", 0.4994, 0.332, 0.0543], ["Si", 0.6659, 0.6662, 0.0553], ["Si", 0.8325, 0.0001, 0.0543], ["Si", 0.6671, 0.1663, 0.0545], ["Si", 0.8333, 0.4997, 0.0557], ["Si", 0.9999, 0.8336, 0.0557], ["Si", 0.0003, 0.3332, 0.0542], ["C", 0.1667, 0.5, 0.0684], ["C", 0.3333, 0.8333, 0.0684], ["C", 0.1667, 1.0, 0.0684], ["C", 0.3333, 0.3333, 0.0684], ["C", 0.5, 0.6667, 0.0684], ["C", 0.5, 0.1667, 0.0684], ["C", 0.6667, 0.5, 0.0684], ["C", 0.8333, 0.8333, 0.0684], ["C", 0.6667, 1.0, 0.0684], ["C", 0.8333, 0.3333, 0.0684], ["C", 0.0, 0.6667, 0.0684], ["C", 0.0, 0.1667, 0.0684], ["Si", 0.1667, 0.5, 0.1096], ["Si", 0.3333, 0.8333, 0.1096], ["Si", 0.1667, 1.0, 0.1096], ["Si", 0.3333, 0.3333, 0.1096], ["Si", 0.5, 0.6667, 0.1096], ["Si", 0.5, 0.1667, 0.1096], ["Si", 0.6667, 0.5, 0.1096], ["Si", 0.8333, 0.8333, 0.1096], ["Si", 0.6667, 1.0, 0.1096], ["Si", 0.8333, 0.3333, 0.1096], ["Si", 0.0, 0.6667, 0.1096], ["Si", 0.0, 0.1667, 0.1096], ["C", 0.1667, 0.6667, 0.1234], ["C", 0.3333, 0.0, 0.1234], ["C", 0.1667, 0.1667, 0.1234], ["C", 0.3333, 0.5, 0.1234], ["C", 0.5, 0.8333, 0.1234], ["C", 0.5, 0.3333, 0.1234], ["C", 0.6667, 0.6667, 0.1234], ["C", 0.8333, 0.0, 0.1234], ["C", 0.6667, 0.1667, 0.1234], ["C", 0.8333, 0.5, 0.1234], ["C", 0.0, 0.8333, 0.1234], ["C", 0.0, 0.3333, 0.1234], ["Si", 0.1667, 0.6667, 0.1645], ["Si", 0.3333, 0.0, 0.1645], ["Si", 0.1667, 0.1667, 0.1645], ["Si", 0.3333, 0.5, 0.1645], ["Si", 0.5, 0.8333, 0.1645], ["Si", 0.5, 0.3333, 0.1645], ["Si", 0.6667, 0.6667, 0.1645], ["Si", 0.8333, 0.0, 0.1645], ["Si", 0.6667, 0.1667, 0.1645], ["Si", 0.8333, 0.5, 0.1645], ["Si", 0.0, 0.8333, 0.1645], ["Si", 0.0, 0.3333, 0.1645], ["C", 1.0, 0.5, 0.178], ["C", 0.1667, 0.8333, 0.178], ["C", 0.0, 0.0, 0.178], ["C", 0.1667, 0.3333, 0.178], ["C", 0.3333, 0.6667, 0.178], ["C", 0.3333, 0.1667, 0.178], ["C", 0.5, 0.5, 0.178], ["C", 0.6667, 0.8333, 0.178], ["C", 0.5, 1.0, 0.178], ["C", 0.6667, 0.3333, 0.178], ["C", 0.8333, 0.6667, 0.178], ["C", 0.8333, 0.1667, 0.178], ["Si", 1.0, 0.5, 0.2193], ["Si", 0.1667, 0.8333, 0.2193], ["Si", 0.0, 0.0, 0.2193], ["Si", 0.1667, 0.3333, 0.2193], ["Si", 0.3333, 0.6667, 0.2193], ["Si", 0.3333, 0.1667, 0.2193], ["Si", 0.5, 0.5, 0.2193], ["Si", 0.6667, 0.8333, 0.2193], ["Si", 0.5, 1.0, 0.2193], ["Si", 0.6667, 0.3333, 0.2193], ["Si", 0.8333, 0.6667, 0.2193], ["Si", 0.8333, 0.1667, 0.2193], ["C", 0.1667, 0.6667, 0.233], ["C", 0.3333, 0.0, 0.233], ["C", 0.1667, 0.1667, 0.233], ["C", 0.3333, 0.5, 0.233], ["C", 0.5, 0.8333, 0.233], ["C", 0.5, 0.3333, 0.233], ["C", 0.6667, 0.6667, 0.233], ["C", 0.8333, 0.0, 0.233], ["C", 0.6667, 0.1667, 0.233], ["C", 0.8333, 0.5, 0.233], ["C", 0.0, 0.8333, 0.233], ["C", 0.0, 0.3333, 0.233], ["H", 0.1667, 0.6667, 0.2563], ["H", 0.3333, 0.0, 0.2563], ["H", 0.1667, 0.1667, 0.2563], ["H", 0.3333, 0.5, 0.2563], ["H", 0.5, 0.8333, 0.2563], ["H", 0.5, 0.3333, 0.2563], ["H", 0.6667, 0.6667, 0.2563], ["H", 0.8333, 0.0, 0.2563], ["H", 0.6667, 0.1667, 0.2563], ["H", 0.8333, 0.5, 0.2563], ["H", 0.0, 0.8333, 0.2563], ["H", 0.0, 0.3333, 0.2563], ["O", 0.6386, 0.1345, 0.8099], ["La", 0.3151, 0.4384, 0.6673], ["O", 0.658, 0.7008, 0.789], ["O", 0.8285, 0.676, 0.7453], ["O", 0.5202, 0.5112, 0.6335], ["O", 0.1557, 0.5383, 0.7916], ["La", 0.8036, 0.4875, 0.8602], ["La", 0.2632, 0.766, 0.663], ["O", 0.1074, 0.8635, 0.6852], ["O", 0.5715, 0.1197, 0.9057], ["O", 0.6843, 0.3312, 0.6329], ["O", 0.434, 0.7245, 0.7556], ["O", 0.3345, 0.2228, 0.7002], ["O", 0.7232, 0.7876, 0.9075], ["O", 0.9165, 0.1401, 0.8058], ["O", 0.0641, 0.9002, 0.9119], ["O", 0.1594, 0.5342, 0.6875], ["La", 0.3155, 0.914, 0.9307], ["O", 0.7355, 0.0007, 0.7468], ["La", 0.4809, 0.9688, 0.7397], ["O", 0.1716, 0.3454, 0.962], ["La", 0.0779, 0.8943, 0.8628], ["O", 0.9995, 0.5198, 0.9659], ["O", 0.1979, 0.7973, 0.7473], ["O", 0.6386, 0.5133, 0.6893], ["O", 0.3219, 0.1989, 0.9016], ["O", 0.51, 0.0012, 0.964], ["La", 0.0657, 0.9036, 0.7309], ["O", 0.9056, 0.3173, 0.8536], ["O", 0.52, 0.4905, 0.9637], ["O", 0.1435, 0.8396, 0.6307], ["Ti", 0.6451, 0.6821, 0.8752], ["La", 0.507, 0.2555, 0.7945], ["O", 0.6929, 0.3445, 0.9655], ["O", 0.2893, 0.1149, 0.76], ["Ti", 0.9078, 0.1565, 0.7336], ["O", 0.859, 0.5213, 0.9084], ["La", 0.9232, 0.3495, 0.6616], ["O", 0.3305, 0.3427, 0.8092], ["O", 0.0716, 0.1462, 0.7454], ["O", 0.9881, 0.8414, 0.7927], ["La", 0.9082, 0.348, 0.8001], ["La", 0.885, 0.7261, 0.9387], ["O", 0.2808, 0.8851, 0.8788], ["La", 0.1955, 0.7905, 0.8011], ["La", 0.6832, 0.9493, 0.8035], ["O", 0.1981, 0.4713, 0.9017], ["La", 0.4004, 0.5827, 0.9351], ["O", 0.6049, 0.2038, 0.7537], ["O", 0.3327, 0.1566, 0.962], ["O", 0.1331, 0.8187, 0.9653], ["O", 0.314, 0.4457, 0.7267], ["La", 0.68, 0.9801, 0.9273], ["O", 0.9993, 0.9946, 0.6325], ["O", 0.728, 0.9929, 0.8556], ["La", 0.5056, 0.0563, 0.8569], ["O", 0.3356, 0.1865, 0.6329], ["Ti", 0.3236, 0.2765, 0.7353], ["O", 0.0736, 0.1284, 0.8539], ["O", 0.8424, 0.1697, 0.9626], ["Ti", 0.9095, 0.1481, 0.862], ["Ti", 0.6671, 0.6452, 0.6611], ["O", 0.6516, 0.8112, 0.9644], ["O", 0.672, 0.8145, 0.6318], ["O", 0.0192, 0.5385, 0.6317], ["O", 0.7812, 0.4959, 0.7971], ["O", 0.7994, 0.7082, 0.8541], ["O", 0.906, 0.1446, 0.6955], ["La", 0.7306, 0.404, 0.7281], ["O", 0.8317, 0.8117, 0.6797], ["O", 0.5794, 0.5035, 0.8916], ["O", 0.7152, 0.263, 0.6918], ["O", 0.3218, 0.6884, 0.9656], ["O", 0.4658, 0.6098, 0.8534], ["La", 0.5795, 0.6454, 0.7305], ["O", 0.8358, 0.6778, 0.6332], ["La", 0.1801, 0.5598, 0.7374], ["Ti", 0.9876, 0.8475, 0.6537], ["O", 0.8176, 0.1443, 0.6323], ["O", 0.9183, 0.1506, 0.902], ["O", 0.1448, 0.3321, 0.6335], ["O", 0.5129, 0.4041, 0.7502], ["O", 0.5391, 0.6908, 0.6825], ["La", 0.9665, 0.3834, 0.9279], ["O", 0.4648, 0.9462, 0.6926], ["O", 0.9769, 0.97, 0.9646], ["O", 0.2743, 0.0278, 0.8242], ["O", 0.3399, 0.651, 0.6327], ["La", 0.1223, 0.1406, 0.9303], ["O", 0.4921, 0.9885, 0.6339], ["O", 0.5526, 0.3, 0.8478], ["O", 0.4075, 0.8089, 0.8224], ["La", 0.2714, 0.6658, 0.869], ["La", 0.4974, 0.1844, 0.6646], ["La", 0.5482, 0.3088, 0.928], ["O", 0.057, 0.6679, 0.8437], ["La", 0.1223, 0.1165, 0.7992], ["O", 0.4367, 0.7857, 0.9078], ["Ti", 0.8139, 0.6761, 0.785], ["La", 0.3609, 0.3379, 0.8619], ["O", 0.936, 0.3397, 0.7459], ["La", 0.3969, 0.5874, 0.8011], ["La", 0.6861, 0.9646, 0.668]]}, "structure_after_r2scan": {"lattice_angstrom": [[9.228, 5.328, 0.0], [-9.228, 5.328, 0.0], [0.0, 0.0, 45.934]], "sites_fractional": [["Si", 0.0049, 0.5095, 0.5965], ["Si", 0.1654, 0.8362, 0.5949], ["Si", 0.0016, 0.0019, 0.596], ["Si", 0.1623, 0.3326, 0.5976], ["Si", 0.337, 0.6637, 0.5967], ["Si", 0.3348, 0.1715, 0.5977], ["Si", 0.5047, 0.5006, 0.5966], ["Si", 0.668, 0.8309, 0.5964], ["Si", 0.4986, 0.9975, 0.5972], ["Si", 0.6722, 0.3343, 0.5971], ["Si", 0.8347, 0.6678, 0.5956], ["Si", 0.8297, 0.1625, 0.5966], ["C", 0.1726, 0.6713, 0.5826], ["C", 0.3341, 0.0029, 0.5835], ["C", 0.1668, 0.1687, 0.5835], ["C", 0.3341, 0.4963, 0.5835], ["C", 0.5018, 0.8326, 0.5833], ["C", 0.504, 0.3348, 0.5834], ["C", 0.6681, 0.6662, 0.5825], ["C", 0.8341, 0.9993, 0.583], ["C", 0.6653, 0.1645, 0.5831], ["C", 0.8356, 0.5027, 0.5828], ["C", 0.9989, 0.8344, 0.582], ["C", 0.9974, 0.3348, 0.5839], ["Si", 0.1681, 0.6676, 0.5417], ["Si", 0.3339, 0.0008, 0.5421], ["Si", 0.1668, 0.1672, 0.5422], ["Si", 0.3333, 0.4988, 0.5422], ["Si", 0.5003, 0.8333, 0.5421], ["Si", 0.5007, 0.3335, 0.5422], ["Si", 0.6667, 0.6662, 0.5416], ["Si", 0.8333, 0.9998, 0.5419], ["Si", 0.6661, 0.166, 0.5421], ["Si", 0.8334, 0.5003, 0.5418], ["Si", 0.9994, 0.8334, 0.5413], ["Si", 0.9992, 0.3335, 0.5423], ["C", 0.1667, 0.5, 0.5282], ["C", 0.3333, 0.8333, 0.5282], ["C", 0.1667, 1.0, 0.5282], ["C", 0.3333, 0.3333, 0.5282], ["C", 0.5, 0.6667, 0.5282], ["C", 0.5, 0.1667, 0.5282], ["C", 0.6667, 0.5, 0.5282], ["C", 0.8333, 0.8333, 0.5282], ["C", 0.6667, 1.0, 0.5282], ["C", 0.8333, 0.3333, 0.5282], ["C", 0.0, 0.6667, 0.5282], ["C", 0.0, 0.1667, 0.5282], ["Si", 0.1667, 0.5, 0.487], ["Si", 0.3333, 0.8333, 0.487], ["Si", 0.1667, 1.0, 0.487], ["Si", 0.3333, 0.3333, 0.487], ["Si", 0.5, 0.6667, 0.487], ["Si", 0.5, 0.1667, 0.487], ["Si", 0.6667, 0.5, 0.487], ["Si", 0.8333, 0.8333, 0.487], ["Si", 0.6667, 1.0, 0.487], ["Si", 0.8333, 0.3333, 0.487], ["Si", 0.0, 0.6667, 0.487], ["Si", 0.0, 0.1667, 0.487], ["C", 0.1667, 0.6667, 0.4732], ["C", 0.3333, 0.0, 0.4732], ["C", 0.1667, 0.1667, 0.4732], ["C", 0.3333, 0.5, 0.4732], ["C", 0.5, 0.8333, 0.4732], ["C", 0.5, 0.3333, 0.4732], ["C", 0.6667, 0.6667, 0.4732], ["C", 0.8333, 0.0, 0.4732], ["C", 0.6667, 0.1667, 0.4732], ["C", 0.8333, 0.5, 0.4732], ["C", 0.0, 0.8333, 0.4732], ["C", 0.0, 0.3333, 0.4732], ["Si", 0.1667, 0.6667, 0.4321], ["Si", 0.3333, 0.0, 0.4321], ["Si", 0.1667, 0.1667, 0.4321], ["Si", 0.3333, 0.5, 0.4321], ["Si", 0.5, 0.8333, 0.4321], ["Si", 0.5, 0.3333, 0.4321], ["Si", 0.6667, 0.6667, 0.4321], ["Si", 0.8333, 0.0, 0.4321], ["Si", 0.6667, 0.1667, 0.4321], ["Si", 0.8333, 0.5, 0.4321], ["Si", 0.0, 0.8333, 0.4321], ["Si", 0.0, 0.3333, 0.4321], ["C", 1.0, 0.5, 0.4186], ["C", 0.1667, 0.8333, 0.4186], ["C", 0.0, 0.0, 0.4186], ["C", 0.1667, 0.3333, 0.4186], ["C", 0.3333, 0.6667, 0.4186], ["C", 0.3333, 0.1667, 0.4186], ["C", 0.5, 0.5, 0.4186], ["C", 0.6667, 0.8333, 0.4186], ["C", 0.5, 1.0, 0.4186], ["C", 0.6667, 0.3333, 0.4186], ["C", 0.8333, 0.6667, 0.4186], ["C", 0.8333, 0.1667, 0.4186], ["Si", 1.0, 0.5, 0.3773], ["Si", 0.1667, 0.8333, 0.3773], ["Si", 0.0, 0.0, 0.3773], ["Si", 0.1667, 0.3333, 0.3773], ["Si", 0.3333, 0.6667, 0.3773], ["Si", 0.3333, 0.1667, 0.3773], ["Si", 0.5, 0.5, 0.3773], ["Si", 0.6667, 0.8333, 0.3773], ["Si", 0.5, 1.0, 0.3773], ["Si", 0.6667, 0.3333, 0.3773], ["Si", 0.8333, 0.6667, 0.3773], ["Si", 0.8333, 0.1667, 0.3773], ["C", 0.1667, 0.6667, 0.3636], ["C", 0.3333, 0.0, 0.3636], ["C", 0.1667, 0.1667, 0.3636], ["C", 0.3333, 0.5, 0.3636], ["C", 0.5, 0.8333, 0.3636], ["C", 0.5, 0.3333, 0.3636], ["C", 0.6667, 0.6667, 0.3636], ["C", 0.8333, 0.0, 0.3636], ["C", 0.6667, 0.1667, 0.3636], ["C", 0.8333, 0.5, 0.3636], ["C", 0.0, 0.8333, 0.3636], ["C", 0.0, 0.3333, 0.3636], ["H", 0.1667, 0.6667, 0.3403], ["H", 0.3333, 0.0, 0.3403], ["H", 0.1667, 0.1667, 0.3403], ["H", 0.3333, 0.5, 0.3403], ["H", 0.5, 0.8333, 0.3403], ["H", 0.5, 0.3333, 0.3403], ["H", 0.6667, 0.6667, 0.3403], ["H", 0.8333, 0.0, 0.3403], ["H", 0.6667, 0.1667, 0.3403], ["H", 0.8333, 0.5, 0.3403], ["H", 0.0, 0.8333, 0.3403], ["H", 0.0, 0.3333, 0.3403], ["Si", 0.001, 0.5063, 0.0004], ["Si", 0.1642, 0.8303, 0.0004], ["Si", 0.9912, 0.9939, 0.9992], ["Si", 0.1663, 0.3347, 0.9979], ["Si", 0.3304, 0.6704, 0.9995], ["Si", 0.3309, 0.1624, 0.9984], ["Si", 0.5017, 0.4928, 0.9988], ["Si", 0.6607, 0.831, 0.9995], ["Si", 0.5022, 0.0012, 0.999], ["Si", 0.6699, 0.3335, 0.0004], ["Si", 0.8305, 0.6649, 0.0105], ["Si", 0.8336, 0.1671, 0.9981], ["C", 0.1659, 0.6674, 0.0147], ["C", 0.3322, 0.9981, 0.0128], ["C", 0.1631, 0.1641, 0.0118], ["C", 0.3353, 0.5009, 0.0117], ["C", 0.498, 0.8337, 0.0138], ["C", 0.4986, 0.3282, 0.0133], ["C", 0.6629, 0.6644, 0.0139], ["C", 0.8293, 0.9983, 0.0131], ["C", 0.6683, 0.1667, 0.0134], ["C", 0.8328, 0.4995, 0.0155], ["C", 0.9987, 0.8329, 0.0147], ["C", 0.0001, 0.3357, 0.0123], ["Si", 0.1674, 0.6668, 0.055], ["Si", 0.3338, 0.9996, 0.0542], ["Si", 0.1658, 0.1666, 0.0537], ["Si", 0.3333, 0.4997, 0.0537], ["Si", 0.4997, 0.8341, 0.0545], ["Si", 0.4987, 0.3313, 0.0544], ["Si", 0.6648, 0.6662, 0.0558], ["Si", 0.8324, 0.0005, 0.0542], ["Si", 0.6665, 0.1659, 0.0543], ["Si", 0.8333, 0.499, 0.0564], ["Si", 0.0007, 0.8341, 0.0561], ["Si", 0.0005, 0.3337, 0.0539], ["C", 0.1667, 0.5, 0.0684], ["C", 0.3333, 0.8333, 0.0684], ["C", 0.1667, 1.0, 0.0684], ["C", 0.3333, 0.3333, 0.0684], ["C", 0.5, 0.6667, 0.0684], ["C", 0.5, 0.1667, 0.0684], ["C", 0.6667, 0.5, 0.0684], ["C", 0.8333, 0.8333, 0.0684], ["C", 0.6667, 1.0, 0.0684], ["C", 0.8333, 0.3333, 0.0684], ["C", 0.0, 0.6667, 0.0684], ["C", 0.0, 0.1667, 0.0684], ["Si", 0.1667, 0.5, 0.1096], ["Si", 0.3333, 0.8333, 0.1096], ["Si", 0.1667, 1.0, 0.1096], ["Si", 0.3333, 0.3333, 0.1096], ["Si", 0.5, 0.6667, 0.1096], ["Si", 0.5, 0.1667, 0.1096], ["Si", 0.6667, 0.5, 0.1096], ["Si", 0.8333, 0.8333, 0.1096], ["Si", 0.6667, 1.0, 0.1096], ["Si", 0.8333, 0.3333, 0.1096], ["Si", 0.0, 0.6667, 0.1096], ["Si", 0.0, 0.1667, 0.1096], ["C", 0.1667, 0.6667, 0.1234], ["C", 0.3333, 0.0, 0.1234], ["C", 0.1667, 0.1667, 0.1234], ["C", 0.3333, 0.5, 0.1234], ["C", 0.5, 0.8333, 0.1234], ["C", 0.5, 0.3333, 0.1234], ["C", 0.6667, 0.6667, 0.1234], ["C", 0.8333, 0.0, 0.1234], ["C", 0.6667, 0.1667, 0.1234], ["C", 0.8333, 0.5, 0.1234], ["C", 0.0, 0.8333, 0.1234], ["C", 0.0, 0.3333, 0.1234], ["Si", 0.1667, 0.6667, 0.1645], ["Si", 0.3333, 0.0, 0.1645], ["Si", 0.1667, 0.1667, 0.1645], ["Si", 0.3333, 0.5, 0.1645], ["Si", 0.5, 0.8333, 0.1645], ["Si", 0.5, 0.3333, 0.1645], ["Si", 0.6667, 0.6667, 0.1645], ["Si", 0.8333, 0.0, 0.1645], ["Si", 0.6667, 0.1667, 0.1645], ["Si", 0.8333, 0.5, 0.1645], ["Si", 0.0, 0.8333, 0.1645], ["Si", 0.0, 0.3333, 0.1645], ["C", 1.0, 0.5, 0.178], ["C", 0.1667, 0.8333, 0.178], ["C", 0.0, 0.0, 0.178], ["C", 0.1667, 0.3333, 0.178], ["C", 0.3333, 0.6667, 0.178], ["C", 0.3333, 0.1667, 0.178], ["C", 0.5, 0.5, 0.178], ["C", 0.6667, 0.8333, 0.178], ["C", 0.5, 1.0, 0.178], ["C", 0.6667, 0.3333, 0.178], ["C", 0.8333, 0.6667, 0.178], ["C", 0.8333, 0.1667, 0.178], ["Si", 1.0, 0.5, 0.2193], ["Si", 0.1667, 0.8333, 0.2193], ["Si", 0.0, 0.0, 0.2193], ["Si", 0.1667, 0.3333, 0.2193], ["Si", 0.3333, 0.6667, 0.2193], ["Si", 0.3333, 0.1667, 0.2193], ["Si", 0.5, 0.5, 0.2193], ["Si", 0.6667, 0.8333, 0.2193], ["Si", 0.5, 1.0, 0.2193], ["Si", 0.6667, 0.3333, 0.2193], ["Si", 0.8333, 0.6667, 0.2193], ["Si", 0.8333, 0.1667, 0.2193], ["C", 0.1667, 0.6667, 0.233], ["C", 0.3333, 0.0, 0.233], ["C", 0.1667, 0.1667, 0.233], ["C", 0.3333, 0.5, 0.233], ["C", 0.5, 0.8333, 0.233], ["C", 0.5, 0.3333, 0.233], ["C", 0.6667, 0.6667, 0.233], ["C", 0.8333, 0.0, 0.233], ["C", 0.6667, 0.1667, 0.233], ["C", 0.8333, 0.5, 0.233], ["C", 0.0, 0.8333, 0.233], ["C", 0.0, 0.3333, 0.233], ["H", 0.1667, 0.6667, 0.2563], ["H", 0.3333, 0.0, 0.2563], ["H", 0.1667, 0.1667, 0.2563], ["H", 0.3333, 0.5, 0.2563], ["H", 0.5, 0.8333, 0.2563], ["H", 0.5, 0.3333, 0.2563], ["H", 0.6667, 0.6667, 0.2563], ["H", 0.8333, 0.0, 0.2563], ["H", 0.6667, 0.1667, 0.2563], ["H", 0.8333, 0.5, 0.2563], ["H", 0.0, 0.8333, 0.2563], ["H", 0.0, 0.3333, 0.2563], ["O", 0.5231, 0.017, 0.7966], ["La", 0.3228, 0.4377, 0.667], ["O", 0.6917, 0.7167, 0.7897], ["O", 0.8553, 0.6805, 0.746], ["O", 0.5238, 0.5131, 0.6331], ["O", 0.1946, 0.548, 0.7886], ["La", 0.8313, 0.4831, 0.8587], ["La", 0.2753, 0.7719, 0.6625], ["O", 0.106, 0.8519, 0.6854], ["O", 0.5824, 0.1095, 0.9052], ["O", 0.6875, 0.3345, 0.6323], ["O", 0.4739, 0.7429, 0.7571], ["O", 0.3575, 0.2265, 0.6999], ["O", 0.6972, 0.7538, 0.9082], ["O", 0.9341, 0.1582, 0.7948], ["O", 0.0581, 0.8882, 0.9112], ["O", 0.1747, 0.5383, 0.6867], ["La", 0.3205, 0.8971, 0.9295], ["O", 0.7644, 0.008, 0.7426], ["La", 0.5167, 0.994, 0.7396], ["O", 0.1673, 0.3379, 0.962], ["La", 0.0822, 0.8856, 0.8614], ["O", 0.9923, 0.5292, 0.9657], ["O", 0.2339, 0.814, 0.747], ["O", 0.6591, 0.5196, 0.6882], ["O", 0.3245, 0.1752, 0.9008], ["O", 0.5106, 0.0081, 0.9634], ["La", 0.0943, 0.9101, 0.7319], ["O", 0.9607, 0.3437, 0.8497], ["O", 0.5211, 0.487, 0.9637], ["O", 0.1457, 0.8389, 0.6306], ["Ti", 0.6531, 0.6467, 0.8761], ["La", 0.5317, 0.2554, 0.7927], ["O", 0.6995, 0.3554, 0.9659], ["O", 0.3203, 0.1232, 0.7601], ["Ti", 0.941, 0.1716, 0.733], ["O", 0.9447, 0.5531, 0.9042], ["La", 0.9402, 0.3521, 0.6616], ["O", 0.3531, 0.3446, 0.8081], ["O", 0.1053, 0.155, 0.7431], ["O", 0.0182, 0.8551, 0.7909], ["La", 0.9581, 0.3848, 0.7956], ["La", 0.9139, 0.7038, 0.939], ["O", 0.2774, 0.8678, 0.8781], ["La", 0.2558, 0.8246, 0.8007], ["La", 0.7069, 0.9576, 0.7969], ["O", 0.213, 0.4607, 0.904], ["La", 0.4239, 0.5928, 0.9338], ["O", 0.6723, 0.2316, 0.7573], ["O", 0.3301, 0.1568, 0.9625], ["O", 0.1413, 0.8233, 0.9654], ["O", 0.3421, 0.4546, 0.7254], ["La", 0.6909, 0.9768, 0.9274], ["O", 0.0032, 0.995, 0.6323], ["O", 0.7481, 0.0293, 0.8491], ["La", 0.5103, 0.0275, 0.8575], ["O", 0.3412, 0.1869, 0.6329], ["Ti", 0.3466, 0.2836, 0.7347], ["O", 0.0761, 0.1252, 0.8506], ["O", 0.8405, 0.1674, 0.9625], ["Ti", 0.9305, 0.1636, 0.8612], ["Ti", 0.6728, 0.6476, 0.6604], ["O", 0.6439, 0.8104, 0.9647], ["O", 0.6728, 0.8183, 0.6318], ["O", 0.0181, 0.5361, 0.6314], ["O", 0.8073, 0.5043, 0.798], ["O", 0.8139, 0.6989, 0.8541], ["O", 0.9381, 0.1594, 0.695], ["La", 0.7617, 0.4171, 0.7264], ["O", 0.835, 0.8183, 0.6788], ["O", 0.6181, 0.4714, 0.8906], ["O", 0.7244, 0.2548, 0.6923], ["O", 0.3198, 0.6823, 0.9643], ["O", 0.4752, 0.5709, 0.8564], ["La", 0.6061, 0.6521, 0.7299], ["O", 0.8396, 0.6816, 0.6326], ["La", 0.2218, 0.583, 0.7361], ["Ti", 0.9918, 0.8478, 0.6536], ["O", 0.8203, 0.147, 0.6324], ["O", 0.9264, 0.1512, 0.9013], ["O", 0.1487, 0.3334, 0.6333], ["O", 0.5386, 0.4067, 0.7489], ["O", 0.5445, 0.6876, 0.6826], ["La", 0.9955, 0.3821, 0.9306], ["O", 0.4778, 0.9441, 0.6922], ["O", 0.9731, 0.9636, 0.9642], ["O", 0.2838, 0.0395, 0.8275], ["O", 0.3408, 0.6514, 0.632], ["La", 0.129, 0.1295, 0.9304], ["O", 0.4906, 0.988, 0.6332], ["O", 0.5866, 0.2772, 0.844], ["O", 0.4069, 0.7702, 0.8296], ["La", 0.2488, 0.636, 0.8689], ["La", 0.5094, 0.1852, 0.6635], ["La", 0.5418, 0.28, 0.93], ["O", 0.0754, 0.6704, 0.8377], ["La", 0.1408, 0.1241, 0.7979], ["O", 0.4423, 0.7874, 0.9069], ["Ti", 0.8444, 0.686, 0.7858], ["La", 0.3846, 0.3064, 0.8593], ["O", 0.9781, 0.3633, 0.7426], ["La", 0.4286, 0.5923, 0.8033], ["La", 0.7037, 0.9685, 0.6692]]}, "definitions": "The barrier for holes is the channel's valence edge less the insulator's, and that for electrons is the insulator's conduction edge less the channel's. By our own rule, the glass's valence edge passes over one filled level for every 20 anions, which in oxides usually puts it 0.2 to 0.7 eV under the highest, and with nitrogen can put it further. Its conduction edge passes over up to as many empty levels that are spread over fewer than ten atoms.", "run_times": ["r²SCAN and HSE06 on the channel's crystal (8 atoms): 8 s on 16 vCPUs (Intel Xeon).", "melt, quench and vibrations of the glass with PET-MAD, 6 runs (91 atoms): 893 to 1,368 s each on 4 vCPUs (AMD EPYC, Intel Xeon).", "r²SCAN relaxation of the glass in the DFT code, 6 runs (91 atoms): 183 to 804 s each on 16 vCPUs (AMD EPYC, Intel Xeon).", "levels of the glass in the DFT code, once with HSE06 and twice with dielectric-dependent PBE0, 6 runs (91 atoms): 216 to 385 s each on 16 vCPUs (AMD EPYC).", "melt and quench of the insulator on the channel with PET-MAD, 10 runs (271 atoms): 1,094 to 1,405 s each on 16 vCPUs (AMD EPYC).", "r²SCAN relaxation of the stack in the DFT code, 10 runs (367 atoms): 263 to 639 s each on 16 vCPUs (AMD EPYC, Intel Xeon)."]}